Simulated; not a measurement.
{"formula": "BaPd2Ga2Al", "space_group": "Cmcm", "property": "plasma frequency and Fermi velocity", "method": {"name": "r²SCAN", "program": "The DFT code and BoltzTraP2 26.3.1", "known_error": "In our tests on 28 metals, its plasma frequencies missed the measured ones by 13% in the median and were mostly too high, most of all in the magnets Fe and FeSn, at 1.7 and 2.6 times the measured."}, "notes": ["BoltzTraP2 interpolated the bands from 2484 irreducible k-points. The sums over the Fermi surface are at 300 K, without spin–orbit coupling. The plasma frequency is Drude's, unscreened. All electrons are taken to have one mean free path λ, which isn't calculated. Correlations that make electrons heavier are left out."], "values": {"plasma_frequency_eV": 3.53, "rms_fermi_velocity_1e5_m_per_s": 4.74, "resistivity_times_mean_free_path_1e-16_ohm_m2": 20.1, "lowest_plasma_frequency_eV": 3.3, "highest_plasma_frequency_eV": 3.65, "resistivity_times_mean_free_path_along_best_axis_1e-16_ohm_m2": 15.8, "resistivity_times_mean_free_path_along_worst_axis_1e-16_ohm_m2": 23.4}, "structure": {"cell": {"a": 10.659, "b": 8.14, "c": 5.536}, "sites": [["Ba", "4c", 0, 0.1499, 0.25], ["Pd", "8e", 0.3027, 0, 0], ["Ga", "8g", 0.1917, 0.7786, 0.25], ["Al", "4c", 0, 0.5695, 0.25]], "relaxed_in": "r²SCAN", "starting_structure": "a calculated one from the Open Quantum Materials Database"}, "ground_state": {"method": "r²SCAN", "program": "dft", "energy_above_hull_meV_per_atom": 39, "magnetic_order": "none"}, "notes_on_the_results": {"notes": ["The plasma frequency is 3.65 eV along c, 3.64 along a and 3.30 along b, with a root mean square of 3.53. On their own k-mesh, these sums have 0.43 states per eV and atom at the Fermi level.", "The resistivity times λ is 15.8 × 10⁻¹⁶ Ω m² along c, 23.1 along a and 23.4 along b, with a harmonic mean of 20.1."]}, "run_times": {"this_property": ["r²SCAN single point with band energies, 10 runs (12 atoms, 192 k-points): from 11 s (bands at 58 k-points) to 49 s (bands at 1,242 k-points) on 16 vCPUs (AMD EPYC), summing to 5.2 min.", "BoltzTraP2, band interpolation and Boltzmann transport, 5 runs (12 atoms, 6 bands): from 4 s (58 irreducible k-points) to 36 s (2,484 irreducible k-points) on 4 vCPUs (AMD EPYC), summing to 55 s.", "Together these used 87 vCPU-minutes."]}}